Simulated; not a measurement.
{"formula": "Sc4PBr6", "space_group": "Pbam", "property": "electric field gradients and quadrupole couplings", "method": {"name": "r²SCAN+rVV10", "program": "dft", "known_error": "In our tests on 74 crystals, 83 quadrupole couplings of various elements lay typically 10% from the measured ones, and within 25% four times in five, though small ones can be far off."}, "notes": ["The gradients are for atoms at rest. Vzz is the tensor's principal value of largest size. A coupling is the size of eQVzz/h, for the isotope's tabulated quadrupole moment Q (Stone, IAEA, INDC(NDS)-0833, 2021). A site's number counts its element's sites in the structure's order."], "caution": "Some of these results are doubtful; see the notes after them.", "structure": {"cell": {"a": 12.361, "b": 12.998, "c": 3.776}, "sites": [["Sc", "4g", 0.1233, 0.1515, 0], ["Sc", "4h", 0.1096, 0.9193, 0.5], ["P", "2a", 0, 0, 0], ["Br", "4g", 0.2433, 0.8273, 0], ["Br", "4h", 0.0114, 0.2586, 0.5], ["Br", "4h", 0.2396, 0.5764, 0.5]], "relaxed_in": "r²SCAN+rVV10", "starting_structure": "a guess, made by putting other elements into another crystal's structure, and relaxing or resizing it with learned potentials"}, "values": {"sites": {"Sc1": {"Vzz_1e21_V_per_m2": -2.73, "asymmetry": 0.02, "isotope": "45Sc", "quadrupole_coupling_size_MHz": 14.5, "highest_NQR_line_MHz": 3.11}, "Sc2": {"Vzz_1e21_V_per_m2": 2.05, "asymmetry": 0.0, "isotope": "45Sc", "quadrupole_coupling_size_MHz": 10.9, "highest_NQR_line_MHz": 2.34}, "P": {"Vzz_1e21_V_per_m2": -0.58, "asymmetry": 0.01}, "Br1": {"Vzz_1e21_V_per_m2": -15.7, "asymmetry": 0.9, "Vzz_axis": "at 83° to its shortest bond (to Sc)", "isotope": "79Br", "quadrupole_coupling_size_MHz": 117, "highest_NQR_line_MHz": 66.0}, "Br2": {"Vzz_1e21_V_per_m2": -2.79, "asymmetry": 0.73, "Vzz_axis": "at 80° to its shortest bond (to Sc)", "isotope": "79Br", "quadrupole_coupling_size_MHz": 20.8, "highest_NQR_line_MHz": 11.3}, "Br3": {"Vzz_1e21_V_per_m2": -2.89, "asymmetry": 0.63, "Vzz_axis": "at 77° to its shortest bond (to Sc)", "isotope": "79Br", "quadrupole_coupling_size_MHz": 21.6, "highest_NQR_line_MHz": 11.5}}}, "ground_state": {"method": "r²SCAN+rVV10", "program": "dft", "energy_above_hull_meV_per_atom": 0, "magnetic_order": "none"}, "notes_on_the_results": {"notes": ["By Löwdin's projections, Br1's p orbital along the axis of Vzz holds 1.92 electrons, and the two across it 1.78 each on average; Br2's p orbital along the axis of Vzz holds 1.80 electrons, and the two across it 1.79 each on average; Br3's p orbital along the axis of Vzz holds 1.80 electrons, and the two across it 1.79 each on average. These counts move charge from anions to cations, so they compare only between sites with like neighbours, and to about 0.03 electron. In our tests an imbalance of under 0.2 electron followed the gradient poorly.", "At Sc1, Sc2 and P, a coarser mesh of k-points may change the gradient by up to a quarter, or by 0.04 × 10²¹ V/m² where it is small.", "Where the asymmetry is near 1, Vzz's sign and axis say little."]}, "run_times": {"this_property": ["r²SCAN+rVV10 single point with electric field gradients, 2 runs (22 atoms): 19 s (162 k-points) and 38 s (312 k-points) on 16 vCPUs (Intel Xeon).", "r²SCAN+rVV10 single point (22 atoms, 162 k-points): 19 s on 16 vCPUs (AMD EPYC).", "Together these used 20 vCPU-minutes."]}}